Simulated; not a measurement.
{"formula": "SnNb2O6", "space_group": "C2/c", "property": "vacancy", "of": {"defect": "Nb vacancy", "charge": 0}, "method": {"name": "r²SCAN supercell, relaxed in a fixed cell", "program": "dft", "known_error": "In 25 pure metals the vacancy's energy was 0.3 eV from the measured one on average and up to 1.1 eV off, and five vacancies other than O's in compounds with a gap were 0.2 to 1.1 eV too low; no alloy or metallic compound was checked, and of magnetic compounds only two oxides, whose O vacancies were 0.3 and 0.9 eV too high."}, "notes": ["Only the neutral defect was calculated, though in a crystal with a gap a charged one may cost less.", "The values leave out spin–orbit coupling.", "The remaining notes are on the crystal's structure and ground state.", "The gap in r²SCAN is typically 20 to 30% too narrow, by our tests."], "values": {"formation_energy_with_its_atom_put_in_its_element_eV": null, "element_as": null, "change_of_net_moment_muB": null}, "structure": {"cell": {"a": 17.168, "b": 4.892, "c": 5.586, "beta": 91.4}, "sites": [["Sn", "4e", 0, 0.2273, 0.25], ["Nb", "8f", 0.1699, 0.2407, 0.6749], ["O", "8f", 0.0729, 0.0804, 0.5931], ["O", "8f", 0.1435, 0.4605, 0.9267], ["O", "8f", 0.2192, 0.0607, 0.3508]], "relaxed_in": "r²SCAN", "starting_structure": "a measured one from the Crystallography Open Database"}, "ground_state": {"method": "r²SCAN", "program": "dft", "energy_above_hull_meV_per_atom": 0, "magnetic_order": "none"}, "notes_on_the_results": {"notes": ["Its energy isn't settled. Of the 25 atoms over 5.4 Å away, it moves 1 by more than the 0.5 Å that is allowed. The largest such move is O's 0.72 Å, so the supercell may be too small for it, or the crystal unstable. In a supercell of 72 atoms that repeats every 10.4 Å, the calculation gave 10.04 eV for the vacancy, against bcc Nb (space group Im-3m). The cell's net moment changed by 1.00 μB. A lone vacancy's energy in this crystal may be very different, so nothing here counts as a value. A learned potential (PET-OMat) gave DFT its first guess. Six further starting structures for DFT had a new bond or two between the vacancy's anions. Those gave no clearly lower form."]}, "run_times": {"this_property": ["The learned potential PET-OMat, relaxations of a supercell with a vacancy (71 atoms, 1 defect position): 2.5 min on 16 vCPUs (Intel Xeon).", "r²SCAN relaxation in a fixed cell, 18 runs (8 k-points): from 49 s (71 atoms, spin-polarised, 6 steps) to 3.2 min (71 atoms, spin-polarised, 17 steps) on 16 vCPUs, summing to 33 min.", "r²SCAN single point, 19 runs (71 atoms, spin-polarised): from 34 s (8 k-points) to 2.6 min (3×3×3 k-mesh) on 16 vCPUs (AMD EPYC), summing to 18 min.", "r²SCAN single point, 2 runs (18 atoms): 11 s (32 k-points) and 29 s (108 k-points) on 4 vCPUs (AMD EPYC).", "Together these used 14 vCPU-hours.", "Its runs, timed or not, include those on the perfect crystal, but not any shared ones behind its element's energy."]}}